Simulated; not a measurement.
{"formula": "CaTaRh2", "space_group": "P4/mmm", "property": "optical response and colour of a metal", "method": {"name": "r²SCAN", "program": "dft", "known_error": "In our tests on 21 metals, its reflectance near 633 nm missed the measured one by 4 percentage points in the median, but by 19 to 28 in copper, TiN and AuAl₂, and in an earlier test by 38 in VN."}, "notes": ["The spectrum is that of independent particles, without local fields or spin–orbit coupling. The free electrons' damping isn't calculated, but taken as 0.1 eV. The transitions between bands are smeared by 0.1 eV, and their lifetimes, which would smooth peaks and dips, are left out.", "A reflectance is a flat surface's at normal incidence, and the colour is that of its mirror reflection in daylight. They and ε are means over polarisations. The film is free-standing and has that mean ε, and the sunlight is AM1.5G. The sphere is far smaller than the wavelength, and a value for a range is a mean over photon energy. The dip is the lowest clear local minimum from 390 to 750 nm, and its place is only rough.", "The lowest plasmon is taken as the first energy at which ε₁ rises through zero with an ε₂ under 2, or under 5 if that zero is sharp. The strongest peak of energy loss can lie far higher. Over 8 eV ε₁ often grazes zero, so the plasmon can be many eV wide, and another zero could have counted. Its energy hasn't been tested against measurement."], "structure": {"cell": {"a": 3.157, "c": 7.345}, "sites": [["Ca", "1a", 0, 0, 0], ["Ta", "1b", 0, 0, 0.5], ["Rh", "2h", 0.5, 0.5, 0.3012]], "relaxed_in": "r²SCAN", "starting_structure": "a calculated one from the Alexandria database"}, "values": {"unscreened_plasma_energy_of_free_electrons_eV": 4.16, "least_unscreened_plasma_energy_over_polarisations_eV": 3.89, "polarisation_of_plasmon_and_onset": "none, as they are those of the mean ε", "lowest_plasmon_eV": 11.58, "interband_onset_eV": null, "reflectance_percent": {"450 nm": 50, "550 nm": 45, "633 nm": 43, "650 nm": 44}, "permittivity_at_633_nm": {"ε1": 6.2, "ε2": 13}, "dip_in_reflectance": {"wavelength_nm": 610, "reflectance_percent": 42}, "interband_ε2": {"0.5 eV": 24, "0.75 eV": 29, "1 eV": 39, "1.25 eV": 24, "1.5 eV": 17, "2 eV": 13, "3 eV": 14, "5 eV": 13}, "colour_CIELAB": {"L*": 73, "a*": -1, "b*": -4, "C*": 4}, "sunlight_absorbed_by_an_opaque_piece_percent": 47, "daylight_through_a_10_nm_film_percent": 27, "width_of_hyperbolic_range_eV": 0.0, "absorption_of_a_small_sphere_in_water_um2_per_um3": {"400 to 700 nm": 14, "700 to 1350 nm": 6.2}, "mean_interband_ε2_from_800_to_2500_nm": 27}, "ground_state": {"method": "r²SCAN", "program": "dft", "energy_above_hull_meV_per_atom": 0, "magnetic_order": "none"}, "notes_on_the_results": {"notes": ["The free electrons' plasma energy is 4.16 eV (4.3 across c and 3.9 along c). The mean ε₁ first rises through zero at 0.75 eV, but with an ε₂ of 33 that is too damped to count as a plasmon. The lowest zero that is sharp, or has little loss, is the plasmon at 11.58 eV.", "Up to 8 eV, the mean ε₂ of the transitions between bands has local peaks of 39 at 1.0 eV, 18 at 2.5 eV and 14 at 4.2 eV. It is already over 1 at 0.3 eV, the lowest energy that is looked at, so no onset is given. A clear window, in which it stays under 1 just above the plasmon, is looked for only where the plasmon lies under 5 eV.", "At 633 nm, depending on the polarisation, it reflects 41% across c and 46% along c, a contrast of 4 points by the unrounded values.", "Between 0.5 and 5 eV, a small sphere of it in water absorbs with its most prominent peak at 3.20 eV, where its cross-section for each volume is 26 μm² per μm³ and ε is 0.10 + 8.2i for the polarisation that absorbs most. By 5 eV that cross-section has risen further, to 42. The sphere's plasmon needs ε₁ near −3.5 and a small ε₂.", "From 0.91 eV to 1.88 eV, ε₁ is negative for one polarisation and positive for another, and that is the widest of several such stretches. But to count as hyperbolic it has to be larger in size than ε₂ in both, and no such range is 0.05 eV wide. Within that stretch it comes nearest at 1.24 eV, where ε is −15 + 28i across c and 9.2 + 20i along c."]}, "run_times": {"this_property": ["r²SCAN single point with independent-particle optics (4 atoms, 784 k-points, 43 empty bands, k·p interpolation between the k-points): 17 min on 4 vCPUs (AMD EPYC)."]}}